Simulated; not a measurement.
{"formula": "NiMn4O8", "space_group": "C2/m", "property": "band gap and magnetic moments under pressure", "method": {"name": "r²SCAN+U (U = 2.4 eV on Ni and 1.7 eV on Mn), from cells of slightly less and more volume with the shape and atoms relaxed, at 0 K", "program": "dft", "known_error": "In our tests of r²SCAN on nine mostly stiff crystals without moments, the gap's dE/d ln V was on average 1.0 eV from the measured one and its dE/dP 7 meV per GPa, though a soft crystal's error per GPa can be many times that, and those tests say nothing of a magnet's slopes."}, "notes": ["The remaining notes are on the crystal's structure and ground state.", "In our tests on oxides, the gap in r²SCAN with a U missed measured ones by 0.5 eV on average, and was about as often too wide as too narrow.", "r²SCAN+U can choose the wrong magnetic order, or give one to a crystal that really has none."], "caution": "The crystal's structure or ground state is in some doubt; see the notes after the results.", "structure": {"cell": {"a": 9.719, "b": 5.674, "c": 6.759, "beta": 128.57}, "sites": [["Ni", "2a", 0, 0, 0], ["Mn", "4h", 0, 0.2521, 0.5], ["Mn", "4i", 0.2714, 0, 0.0047], ["O", "4i", 0.0196, 0, 0.7073], ["O", "4i", 0.4997, 0, 0.6912], ["O", "8j", 0.2074, 0.2308, 0.1422]], "relaxed_in": "r²SCAN+U (U = 2.4 eV on Ni and 1.7 eV on Mn)", "starting_structure": "a calculated one from the Alexandria database"}, "values": {"gap_slope_with_pressure_meV_per_GPa": -29.2, "gap_slope_with_log_volume_eV": 2.6, "least_direct_gap_slope_with_log_volume_eV": 1.4, "log_moment_slope_with_log_volume": 0.22, "hydrostatic_bulk_modulus_GPa": 88.9}, "ground_state": {"method": "r²SCAN+U", "program": "dft", "energy_above_hull_meV_per_atom": 61, "band_gap_eV": 1.48, "magnetic_order": "ferrimagnetic"}, "notes_on_the_results": {"notes": ["With 2% less and more volume (steps of 0.02 in ln V), and the shape and atoms relaxed, in the same magnetic order, the pressure changes by +1.87 and −1.68 GPa, which is a bulk modulus of 88.9 GPa. Each 1% of volume changes a by 0.56%, b by 0.12% and c by 0.46%, and the angles too.", "The r²SCAN+U gap changes by −55 meV when squeezed and by +49 meV when stretched, so dE/d ln V is 2.60 eV and dE/dP is −29.2 meV per GPa.", "The least direct gap changes by −30 meV when squeezed and by +26 meV when stretched, so its dE/d ln V is 1.40 eV and its dE/dP is −15.7 meV per GPa.", "The integral of the spin density's size, which is 1.27 μB per atom, changes by −0.45% when squeezed and by +0.44% when stretched, so d ln m/d ln V is 0.22. The net moment doesn't change.", "The remaining notes are on the crystal's structure and ground state.", "Learned potentials relaxed some other structures of this formula and put them higher, and DFT didn't calculate them, so one may still be lower."]}, "run_times": {"this_property": ["r²SCAN+U relaxation in a fixed cell, 7 runs (13 atoms, 294 k-points, spin-polarised): from 21 s (2 steps) to 37 s (5 steps) on 16 vCPUs (AMD EPYC), summing to 3.5 min.", "r²SCAN+U single point with band energies, 3 runs (13 atoms, 294 k-points, spin-polarised): from 16 s to 25 s (both of those: bands at 77 k-points) on 16 vCPUs (AMD EPYC), summing to 59 s.", "Together these used 72 vCPU-minutes."]}}